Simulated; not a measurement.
{"formula": "Ca2AgWO6", "space_group": "P2_1/c", "property": "phonon spectrum", "method": {"name": "harmonic phonons by finite displacements in r²SCAN", "program": "Our DFT code for the forces and phonopy 4.13 for the interpolation, with our own scripts for the force constants and sums", "known_error": "In our tests of r²SCAN, 11 of 136 crystals with a measured structure had an imaginary mode, and in 7 crystals whose lowest mode was at 20i to 73i cm⁻¹, VASP's lay within 9 cm⁻¹ of it."}, "notes": ["The force constants are from frozen waves at 8 distinct wavevectors, on a superlattice that is at least 11 Å across.", "The LO–TO splitting is from Born charges and ε∞ found by perturbation theory in our DFT code with PBEsol+U, on the crystal as relaxed in PBEsol+U, with a U of 5 eV on Ag and 6.2 eV on W, so the longitudinal modes and the highest frequency are less sure than the rest.", "The zone's boundary is listed only where a wave doubles the cell.", "The dispersion's lines are in the reciprocal axes of the conventional cell, and run from Γ up to the wave that doubles the primitive cell. A point with * is interpolated, which is least sure for the lowest branches, and can make a real mode imaginary. At ζ = 0 the longitudinal modes have their shift for that direction.", "A negative frequency is an imaginary one.", "Wavevectors q are in the reciprocal axes of the conventional cell.", "The values leave out spin–orbit coupling.", "The remaining notes are on the crystal's structure and ground state.", "r²SCAN can choose the wrong magnetic order, or give one to a crystal that really has none."], "caution": "Some of these results are doubtful; see the notes after them.", "structure": {"cell": {"a": 5.573, "b": 5.919, "c": 9.352, "beta": 125.61}, "sites": [["Ag", "2a", 0, 0, 0], ["Ca", "4e", 0.2324, 0.0663, 0.7465], ["W", "2d", 0.5, 0, 0.5], ["O", "4e", 0.1633, 0.1629, 0.4503], ["O", "4e", 0.2802, 0.7258, 0.4327], ["O", "4e", 0.3761, 0.0532, 0.2604]], "relaxed_in": "r²SCAN", "starting_structure": "a calculated one from the Materials Project"}, "values": {"has_imaginary_modes": true, "most_imaginary_frequency_cm-1": -176, "most_imaginary_at": "q = (1/2, 0, 0)", "highest_frequency_cm-1": 798, "optical_frequencies_at_gamma_cm-1": [58, 87, 94, 103, 103, 123, 128, 132, 133, 136, 141, 142, 167, 172, 172, 182, 185, 192, 205, 205, 206, 215, 242, 249, 252, 256, 262, 273, 279, 291, 305, 308, 310, 333, 346, 386, 391, 406, 414, 416, 422, 426, 431, 457, 459, 520, 544, 550, 551, 553, 562, 574, 585, 590, 634, 786, 792], "frequencies_at_zone_boundary_cm-1": {"q = (1/2, 0, 0)": [-176, -137, 72, 80, 84, 90, 93, 102, 106, 109, 114, 121, 127, 128, 132, 164, 169, 170, 180, 194, 200, 205, 207, 211, 214, 222, 234, 250, 254, 267, 275, 280, 281, 288, 313, 317, 320, 321, 342, 360, 406, 411, 419, 441, 442, 452, 474, 487, 488, 509, 534, 565, 583, 600, 606, 609, 612, 636, 795, 796], "q = (1/2, 0, 1/2)": [-161, -161, 72, 72, 85, 85, 96, 96, 105, 105, 116, 116, 131, 131, 152, 152, 166, 166, 175, 175, 202, 202, 209, 209, 227, 227, 236, 236, 257, 257, 276, 276, 292, 292, 303, 303, 334, 334, 352, 352, 410, 410, 426, 426, 461, 461, 469, 469, 499, 499, 556, 556, 592, 592, 606, 606, 632, 632, 791, 791], "q = (0, 1/2, 0)": [-138, -138, 74, 74, 76, 76, 103, 103, 111, 111, 125, 125, 138, 138, 147, 147, 162, 162, 165, 165, 191, 191, 204, 204, 227, 227, 238, 238, 249, 249, 273, 273, 288, 288, 308, 308, 344, 344, 392, 392, 406, 406, 431, 431, 451, 451, 458, 458, 492, 492, 559, 559, 587, 587, 608, 608, 638, 638, 791, 791], "q = (0, 1/2, 1/2)": [-133, -133, 76, 76, 81, 81, 96, 96, 108, 108, 124, 124, 136, 136, 154, 154, 174, 174, 183, 183, 186, 186, 213, 213, 216, 216, 238, 238, 252, 252, 270, 270, 298, 298, 307, 307, 326, 326, 375, 375, 420, 420, 422, 422, 451, 451, 471, 471, 482, 482, 553, 553, 590, 590, 614, 614, 627, 627, 795, 795], "q = (0, 0, 1/2)": [56, 56, 65, 65, 81, 81, 107, 107, 124, 124, 131, 131, 148, 148, 156, 156, 178, 178, 190, 190, 193, 193, 205, 205, 227, 227, 257, 257, 261, 261, 293, 293, 309, 309, 318, 318, 330, 330, 383, 383, 408, 408, 421, 421, 433, 433, 460, 460, 532, 532, 551, 551, 561, 561, 578, 578, 631, 631, 794, 794], "q = (1/2, 1/2, 1/2)": [65, 65, 77, 77, 84, 84, 100, 100, 111, 111, 126, 126, 139, 139, 149, 149, 166, 166, 175, 175, 179, 179, 211, 211, 241, 241, 250, 250, 256, 256, 281, 281, 310, 310, 325, 325, 348, 348, 397, 397, 398, 398, 435, 435, 449, 449, 476, 476, 553, 553, 559, 559, 579, 579, 605, 605, 651, 651, 787, 787], "q = (1/2, 1/2, 0)": [67, 67, 82, 82, 93, 93, 106, 106, 106, 106, 112, 112, 138, 138, 146, 146, 166, 166, 185, 185, 189, 189, 216, 216, 240, 240, 255, 255, 266, 266, 281, 281, 312, 312, 323, 323, 341, 341, 384, 384, 404, 404, 433, 433, 450, 450, 476, 476, 546, 546, 557, 557, 583, 583, 597, 597, 640, 640, 791, 791]}, "dispersion_cm-1": {"(ζ, 0, 0)": {"ζ = 0": [0, 0, 0, 58, 92, 94, 103, 103, 123, 128, 132, 133, 136, 142, 155, 170, 172, 182, 185, 192, 192, 205, 206, 210, 215, 244, 249, 252, 256, 262, 273, 289, 291, 305, 308, 313, 333, 350, 391, 406, 414, 415, 416, 426, 431, 434, 457, 459, 520, 544, 550, 551, 560, 574, 585, 590, 629, 634, 786, 792], "ζ = 1/4*": [-72, 40, 57, 77, 79, 88, 96, 98, 106, 107, 115, 128, 137, 142, 153, 159, 169, 175, 176, 191, 195, 202, 203, 207, 218, 227, 242, 257, 258, 261, 281, 286, 300, 303, 307, 311, 321, 329, 353, 378, 398, 400, 421, 430, 446, 447, 473, 474, 488, 522, 540, 567, 582, 584, 598, 601, 628, 629, 790, 795], "ζ = 1/2": [-176, -137, 72, 80, 84, 90, 93, 102, 106, 109, 114, 121, 127, 128, 132, 164, 169, 170, 180, 194, 200, 205, 207, 211, 214, 222, 234, 250, 254, 267, 275, 280, 281, 288, 313, 317, 320, 321, 342, 360, 406, 411, 419, 441, 442, 452, 474, 487, 488, 509, 534, 565, 583, 600, 606, 609, 612, 636, 795, 796]}, "(0, ζ, 0)": {"ζ = 0": [0, 0, 0, 58, 87, 94, 103, 105, 123, 128, 133, 136, 139, 141, 142, 167, 173, 174, 182, 186, 192, 205, 206, 208, 215, 242, 249, 255, 256, 262, 279, 291, 292, 305, 308, 310, 346, 363, 386, 391, 406, 416, 420, 421, 431, 445, 457, 459, 520, 545, 550, 553, 562, 574, 585, 586, 634, 637, 786, 792], "ζ = 1/4*": [-64, 34, 44, 74, 89, 90, 100, 106, 108, 119, 127, 132, 140, 142, 143, 149, 156, 167, 170, 180, 195, 199, 203, 212, 220, 239, 239, 244, 248, 257, 270, 283, 290, 294, 298, 315, 347, 349, 387, 396, 400, 408, 424, 428, 435, 451, 460, 463, 492, 515, 555, 558, 580, 585, 597, 603, 632, 638, 787, 793], "ζ = 1/2": [-138, -138, 74, 74, 76, 76, 103, 103, 111, 111, 125, 125, 138, 138, 147, 147, 162, 162, 165, 165, 191, 191, 204, 204, 227, 227, 238, 238, 249, 249, 273, 273, 288, 288, 308, 308, 344, 344, 392, 392, 406, 406, 431, 431, 451, 451, 458, 458, 492, 492, 559, 559, 587, 587, 608, 608, 638, 638, 791, 791]}, "(0, 0, ζ)": {"ζ = 0": [0, 0, 0, 58, 91, 94, 103, 105, 128, 130, 132, 133, 136, 142, 156, 171, 172, 182, 185, 192, 199, 205, 206, 206, 215, 245, 249, 252, 256, 262, 273, 291, 305, 307, 308, 333, 342, 350, 391, 400, 406, 414, 416, 422, 426, 431, 457, 459, 520, 544, 550, 551, 562, 569, 585, 590, 618, 634, 786, 792], "ζ = 1/4*": [31, 35, 63, 67, 83, 87, 102, 104, 107, 130, 130, 141, 151, 152, 155, 163, 171, 172, 188, 191, 197, 201, 205, 206, 223, 236, 252, 255, 256, 260, 282, 300, 300, 309, 311, 327, 336, 341, 392, 393, 397, 414, 416, 425, 429, 434, 458, 460, 523, 540, 546, 556, 561, 564, 580, 585, 624, 634, 789, 794], "ζ = 1/2": [56, 56, 65, 65, 81, 81, 107, 107, 124, 124, 131, 131, 148, 148, 156, 156, 178, 178, 190, 190, 193, 193, 205, 205, 227, 227, 257, 257, 261, 261, 293, 293, 309, 309, 318, 318, 330, 330, 383, 383, 408, 408, 421, 421, 433, 433, 460, 460, 532, 532, 551, 551, 561, 561, 578, 578, 631, 631, 794, 794]}}, "density_of_states": {"bin_width_cm-1": 40, "percent_of_modes": [1, 5, 11, 9, 10, 8, 8, 7, 5, 3, 6, 6, 2, 4, 5, 4, 1, 0, 0, 3], "percent_imaginary": 1.2}, "mean_frequency_cm-1": null, "zero_point_energy_meV_per_atom": null, "vibrational_entropy_J_per_K_mol_atoms": null, "isochoric_heat_capacity_J_per_K_mol_atoms": null}, "ground_state": {"method": "r²SCAN", "program": "our DFT code", "energy_above_hull_meV_per_atom": 77, "magnetic_order": "antiferromagnetic"}, "notes_on_the_results": {"notes": ["There are imaginary modes at 4 of the 8 wavevectors that were calculated. The lowest calculated mode is 176i cm⁻¹ at q = (1/2, 0, 0). It has 93% of its kinetic energy on O. O moves furthest. So the crystal would distort at 0 K, unless zero-point motion prevents it. Heat can make such a structure stable, which harmonic phonons can't show.", "The optical frequencies at Γ are without the shift of the longitudinal modes, which takes none above the highest.", "The sums over the modes don't count as values, since they need every mode to be real. With every imaginary mode, which is 1.2% of all, taken as a real one of the same size, the sums over the zone give a mean frequency of 312 cm⁻¹, a zero-point energy of 58.0 meV per atom, and at 298 K an entropy of 23.0 and a heat capacity of 20.1 J/(K·mol of atoms). The lowest gap in the spectrum runs from 660 to 786 cm⁻¹.", "The forces are those of its calculated antiferromagnetic order at 0 K.", "The remaining notes are on the crystal's structure and ground state.", "Learned potentials relaxed some other structures of this formula and put them higher, and DFT didn't calculate them, so one may still be lower.", "Without a U, the gap in r²SCAN of a compound with moments on an open d shell can be several times too narrow."]}, "run_times": {"this_property": ["Our DFT code, r²SCAN single point, 146 runs (spin-polarised): from 52 s (40 atoms, 128 k-points) to 13 min (80 atoms, 4×4×4 k-mesh) on 16 vCPUs, summing to 10 h.", "Our DFT code, PBEsol+U single point, 2 runs (40 atoms, 16 k-points, spin-polarised): 42 to 47 s each on 4 vCPUs (Intel Xeon).", "Our DFT code, PBEsol+U single point, 2 runs (40 atoms, spin-polarised): 26 s (80 k-points) and 27 s (96 k-points) on 16 vCPUs.", "Our DFT code, PBEsol+U search for the lowest filling of the orbitals (40 atoms, 9 k-points, spin-polarised, light settings): 23 s on 4 vCPUs (Intel Xeon).", "Our DFT code, PBEsol+U relaxation (40 atoms, 36 k-points, spin-polarised, 7 steps): 69 s on 16 vCPUs (Intel Xeon).", "Our DFT code, PBEsol+U single point with band energies, 3 runs (40 atoms, 80 k-points, spin-polarised): from 22 s (bands at 9 k-points) to 2.3 min (bands at 98 k-points) on 16 vCPUs, summing to 3.6 min.", "Our DFT code, PBEsol+U DFPT permittivity and Born charges with their ground state (40 atoms, 80 k-points, spin-polarised): 80 min on 32 vCPUs (Intel Xeon).", "phonopy, phonon spectrum and thermal properties from given force constants (20 atoms): 7 s on 4 vCPUs (AMD EPYC).", "phonopy, phonon density of states from given force constants (20 atoms): 4 s on 4 vCPUs (AMD EPYC).", "phonopy, phonon dispersion from given force constants (20 atoms): 2 s on 4 vCPUs (AMD EPYC).", "Together these used 211 vCPU-hours."]}}